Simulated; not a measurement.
{"formula": "Nb4VSn2", "space_group": "R-3m", "property": "Bader charges", "method": {"name": "r²SCAN, with Bader's analysis of the density", "program": "our DFT code", "known_error": "In our tests on over 100 crystals, our DFT code's and VASP's mean charges of an element differed by 0.01 e in the median, and by about 0.3 e at most, in perchlorates, where our DFT code's match a calculation with all the electrons."}, "notes": ["A Bader charge is not an oxidation state: in a salt it's usually smaller, and in an alloy it also counts how the atoms share the space.", "Our own script averages the atoms' charges, and gives any maximum of the density on a bond between two like atoms of a non-metal or metalloid to those atoms.", "Electrons between the atoms, as in an electride, count as an atom's unless the density has a maximum there.", "The values leave out spin–orbit coupling.", "The remaining notes are on the crystal's structure and ground state.", "r²SCAN can give a metal moments that are too large, or that the real one lacks, and can choose the wrong order."], "structure": {"cell": {"a": 4.733, "c": 20.046}, "sites": [["Nb", "6c", 0, 0, 0.1343], ["Nb", "6c", 0, 0, 0.4311], ["V", "3a", 0, 0, 0], ["Sn", "6c", 0, 0, 0.2787]], "relaxed_in": "r²SCAN", "starting_structure": "a calculated one from the Alexandria database"}, "values": {"mean_charges_e": {"Nb": 0.24, "V": 0.58, "Sn": -0.77}, "mean_basin_volumes_Å3": {"Nb": 17.6, "V": 13.5, "Sn": 22.9}}, "ground_state": {"method": "r²SCAN", "program": "our DFT code", "energy_above_hull_meV_per_atom": 96, "magnetic_order": "ferromagnetic"}, "run_times": {"this_property": ["Our DFT code, r²SCAN single point with Bader charges (7 atoms, 864 k-points, spin-polarised): 41 s on 16 vCPUs (Intel Xeon)."]}}